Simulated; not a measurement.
{"material": "Pm-3n Nb₃Sn(111) on R-3m As(0001)", "family": "joints between two conductors", "design": {"substrate": "As", "film": "Nb3Sn", "fit": 1}, "method": "One abrupt interface between two stoichiometric slabs in vacuum, at 0 K, with the film strained to the substrate. Indices are on the axes of each space group's standard setting. Each crystal was relaxed beforehand in r²SCAN+rVV10 in VASP. The learned potential PET-MAD ranked its faces and endings, and with D3 chose the arrangement, and but for magnetic metals and some other magnets set the film's thinning and inner displacements and each slab's far face, which DFT holds as they are. r²SCAN+rVV10 in our DFT code (PAW, 480 eV, dipole correction) relaxed up to 6 Å on each side of the interface, and the same atoms of each slab alone, for up to three pairs of endings. The values are those of the pair with the highest work of separation less the cost of its two cuts, which is the potential's less what the bare slabs gain in DFT.", "check_against_measurements": {"summary": "The works were compared with published values for 30 pairs. The 6 pairs of solid elements, whose values rest on estimated surface energies, were 0.27 J/m² off (root mean square), but the 24 of a metal on a carbide, nitride or boride, mostly measured as liquid drops and then raised by 28% (the median by which the solid metals' calculated surface energies exceed their liquids' measured surface tensions), were 1.3 J/m² too high on average, and their differences hardly beat predicting none (1.15 against 1.26 J/m²). The work functions of 41 faces, nearly all of elements, were 0.31 eV off, and 0.11 eV too low on average. Works between other compounds, and the distance, are unchecked. About a fifth of the library was added after this comparison: most of its magnets, ordered alloys and semimetals, every crystal of over 24 atoms, and those with Pr, Nd or a noble gas.", "properties": {"work of separation": {"bar": "missed, with an error in a change of 1.18 J/m², against a bar of 0.45 and 1.44 for predicting no change", "least_change_taken_as_resolved": "1.45 J/m²"}, "contact potential": {"bar": "missed, with an error in a change of 0.41 eV, against a bar of 0.30 and 0.82 for predicting no change", "least_change_taken_as_resolved": "0.45 eV"}}}, "warnings": ["Nothing tests whether the two crystals would react, or whether this interface could be grown. Other faces, endings or oxygen contents can give very different values."], "caution": "Some of these results are doubtful; see the notes after them.", "substrate": {"formula": "As", "space_group": "R-3m", "lattice_lengths_A": [3.765, 3.765, 10.711], "face": "(0001)", "cells_in_the_ending": 1, "outer_planes_before_relaxing": "As, As at 1.3 Å", "bare_work_function_eV": 4.42}, "film": {"formula": "Nb3Sn", "space_group": "Pm-3n", "lattice_lengths_A": [5.291, 5.291, 5.291], "face": "(111)", "cells_in_the_ending": 1, "outer_planes_before_relaxing": "Nb₃, Sn at 0.8 Å, Nb₃ at 1.5 Å, Sn at 2.3 Å", "note": "The lattice lengths are the unstrained crystal's, and the bare levels the strained film's.", "bare_work_function_eV": 3.74}, "fit": "1 cell of Nb₃Sn(111) on 4 of As(0001), with [01-1] along [1-210], in 49.1 Å² and 64 atoms; the film is strained by +0.6% and +0.6% in the plane and −0.6% along its normal", "values": {"work_of_separation_J_per_m2": 2.75, "shortest_distance_across_A": 2.58, "contact_potential_eV": -0.68}, "standard_errors": {}, "definitions": {"work_of_separation_J_per_m2": "The energy to part the interface into two relaxed slabs, with the film still strained.", "shortest_distance_across_A": "The shortest distance between an atom of the substrate and one of the film.", "contact_potential_eV": "The film's work function less the substrate's, on the bare faces that join."}, "search": ["the learned potential PET-MAD, with D3's dispersion, relaxed 32 placings of 2 pairs of endings, and has a work of separation of 2.90 J/m² for this one", "As ends, before relaxing and in one cell of its face, in As, As at 1.3 Å", "Nb₃Sn ends, before relaxing and in one cell of its face, in Nb₃, Sn at 0.8 Å, Nb₃ at 1.5 Å, Sn at 2.3 Å"], "other_endings": ["in the same DFT with Nb₃Sn ending in Sn, Nb₃ at 0.8 Å, Sn at 1.5 Å, Nb₃ at 2.3 Å, which ranks 1.20 J/m² behind: contact potential −0.26 eV and work of separation 1.57 J/m² (its joined cell's furthest atom, of As, moved 1.50 Å; less sure, for a rearranged joined cell)"], "bonding": "shortest distance across 2.58 Å (Nb–As, the film's atom first); contacts within 1.17 times their covalent radii and 0.7 Å of both atoms' shortest: Nb–As 38.7 per nm² at 2.58–3.04 Å", "structure": {"cell_A": [[7.531, 0.0, 0.0], [-3.765, 6.522, 0.0], [0.0, 0.0, 40.32]], "symbols": "As As As As As As As As As As As As As As As As As As As As As As As As As As As As As As As As Sn Nb Nb Nb Sn Nb Nb Nb Sn Nb Nb Nb Sn Nb Nb Nb Sn Nb Nb Nb Sn Nb Nb Nb Sn Nb Nb Nb Sn Nb Nb Nb", "substrate_atoms": 32, "positions_from_the_learned_potential_A": [[3.77, 0.0, 7.39], [1.89, 1.09, 8.68], [0.0, 2.17, 10.98], [3.77, 0.0, 12.26], [1.88, 1.09, 14.55], [0.02, 2.16, 15.83], [-0.61, 5.42, 19.19], [1.48, 0.04, 20.57], [1.89, 3.26, 7.39], [0.0, 4.35, 8.68], [-1.88, 5.44, 10.98], [1.88, 3.26, 12.26], [-0.0, 4.35, 14.55], [-1.9, 5.45, 15.84], [2.17, 2.27, 18.9], [1.05, 3.64, 20.59], [0.0, 0.0, 7.39], [5.65, 1.09, 8.68], [3.77, 2.17, 10.98], [7.53, 0.0, 12.26], [5.65, 1.09, 14.55], [3.77, 2.16, 15.84], [7.09, 0.16, 19.0], [5.55, 1.1, 20.62], [-1.88, 3.26, 7.39], [3.77, 4.35, 8.68], [1.88, 5.44, 10.98], [5.65, 3.26, 12.26], [3.77, 4.35, 14.55], [1.87, 5.43, 15.85], [-1.6, 3.37, 18.5], [3.81, 3.9, 19.42], [4.04, 3.66, 32.93], [6.07, 1.41, 32.03], [1.23, 0.01, 32.03], [1.09, 3.05, 32.03], [0.29, 5.84, 31.47], [-1.57, 3.57, 30.71], [3.18, 5.37, 30.71], [3.01, 2.05, 30.7], [0.29, 1.49, 29.75], [-1.6, 5.82, 29.2], [1.25, 4.21, 29.2], [4.98, 0.96, 29.2], [4.05, 3.66, 28.4], [2.18, 1.49, 27.62], [-0.66, 3.13, 27.62], [3.11, 6.37, 27.63], [0.29, 5.84, 26.87], [2.17, 3.66, 26.1], [5.0, 2.04, 26.1], [-2.55, 5.3, 26.1], [0.29, 1.49, 25.4], [2.22, 5.83, 24.6], [3.09, 1.01, 24.62], [-0.68, 4.16, 24.62], [4.07, 3.65, 23.75], [6.01, 1.54, 23.12], [-2.59, 6.39, 23.14], [1.26, 3.06, 23.12], [0.24, 5.84, 22.54], [-1.58, 3.76, 21.28], [3.0, 5.3, 21.5], [3.15, 1.97, 21.45]], "relaxed_positions_A": [[3.77, 0.0, 7.39], [1.89, 1.09, 8.68], [0.0, 2.17, 10.98], [3.77, 0.0, 12.26], [1.88, 1.09, 14.55], [0.01, 2.17, 15.84], [-0.65, 5.48, 19.22], [1.4, 0.08, 20.57], [1.89, 3.26, 7.39], [0.0, 4.35, 8.68], [-1.88, 5.44, 10.98], [1.88, 3.26, 12.26], [0.0, 4.35, 14.55], [-1.89, 5.45, 15.85], [2.15, 2.23, 18.83], [1.06, 3.66, 20.58], [0.0, 0.0, 7.39], [5.65, 1.09, 8.68], [3.77, 2.17, 10.98], [7.53, 0.0, 12.26], [5.65, 1.09, 14.55], [3.76, 2.17, 15.85], [7.03, 0.23, 18.98], [5.54, 1.15, 20.63], [-1.88, 3.26, 7.39], [3.77, 4.35, 8.68], [1.88, 5.44, 10.98], [5.65, 3.26, 12.26], [3.77, 4.35, 14.55], [1.88, 5.44, 15.86], [-1.59, 3.4, 18.49], [3.79, 3.89, 19.37], [4.08, 3.63, 32.93], [6.1, 1.38, 32.02], [1.26, -0.02, 32.02], [1.12, 3.01, 32.02], [0.32, 5.81, 31.46], [-1.54, 3.54, 30.7], [3.21, 5.34, 30.7], [3.04, 2.02, 30.7], [0.32, 1.46, 29.75], [-1.57, 5.79, 29.19], [1.28, 4.18, 29.19], [5.01, 0.93, 29.19], [4.09, 3.63, 28.39], [2.21, 1.46, 27.62], [-0.62, 3.1, 27.62], [3.14, 6.34, 27.62], [0.32, 5.81, 26.86], [2.19, 3.64, 26.11], [5.03, 1.99, 26.1], [-2.5, 5.27, 26.1], [0.32, 1.46, 25.4], [2.27, 5.81, 24.59], [3.1, 0.99, 24.61], [-0.66, 4.1, 24.62], [4.09, 3.63, 23.74], [6.02, 1.49, 23.15], [-2.59, 6.35, 23.14], [1.27, 3.03, 23.11], [0.26, 5.81, 22.54], [-1.57, 3.76, 21.26], [3.01, 5.26, 21.46], [3.13, 1.94, 21.41]], "largest_force_eV_per_A": 0.019}, "notes_on_the_results": {"warnings": ["The joined cell has rearranged, moving an atom of As in As by 1.7 Å, and another search could end elsewhere."]}, "run_times": ["structure search with the learned potential PET-MAD and D3 (64 atoms): 114 s on 16 vCPUs (AMD EPYC).", "r²SCAN+rVV10 relaxation of a slab in our DFT code, 5 runs (32 to 64 atoms): 35 to 267 s each on 16 vCPUs (AMD EPYC, Intel Xeon).", "r²SCAN+rVV10 single point of a slab in our DFT code, 5 runs (32 to 64 atoms): 48 to 478 s each on 16 vCPUs (AMD EPYC, Intel Xeon)."]}